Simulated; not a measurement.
{"formula": "Zr2Ir4Zn3", "space_group": "C2/m", "property": "relaxed structure and formation energy", "method": {"name": "r²SCAN", "program": "our DFT code", "known_error": "On alloys and other crystals with few anions or none in our tests, it missed measured formation enthalpies by 0.05 eV per atom and volumes by 1.5% on average. Its competing phases and elements may have used any of our builds. Put on one zero, their energies agreed within 0.13 meV per atom in nine of ten, but about one magnetic run in fifty ended in another state."}, "notes": ["A learned potential took the relaxation's first steps, and DFT finished it. No distortion of lower symmetry was looked for, except any that an order of spins or orbitals brings, so the crystal may be unstable against one.", "The values with spin–orbit coupling rest on a further run, with no atom moved. All the others leave it out. In our tests on six compounds, our DFT code and VASP differed by 0.01 eV per atom on average in the coupling's effect on the formation energy.", "The hull is built from a list of measured and predicted phases of these elements, in the same method. Most of those were relaxed by a learned potential and then loosely by DFT, which in a few left the potential's cell as it was.", "In our tests the cohesive energies of 22 transition metals missed by 0.4 eV per atom on average, and a compound carries its elements' errors in proportion.", "The states at the Fermi level are averaged over about 0.1 eV.", "A label such as Ir1 counts that element's sites, in the structure's order.", "The formation energy is relative to ω-Zr (lower in r²SCAN than its usual form), fcc Ir and hcp Zn.", "Our list of phases has no other structure of this formula, so none was compared."], "structure": {"cell": {"a": 8.498, "b": 4.128, "c": 8.228, "beta": 105.44}, "sites": [["Zr", "4i", 0.3239, 0, 0.7783], ["Ir", "4i", 0.0205, 0, 0.3473], ["Ir", "4i", 0.3397, 0, 0.1114], ["Zn", "2a", 0, 0, 0], ["Zn", "4i", 0.3491, 0, 0.4406]], "relaxed_in": "r²SCAN", "before_relaxation": {"source": "a calculated one from the Alexandria database", "space_group": "C2/m", "cell": {"a": 8.596, "b": 4.145, "c": 8.321, "beta": 105.4}, "sites": [["Zr", "4i", 0.3253, 0, 0.7791], ["Ir", "4i", 0.0176, 0, 0.3468], ["Ir", "4i", 0.3391, 0, 0.1116], ["Zn", "2a", 0, 0, 0], ["Zn", "4i", 0.3473, 0, 0.4412]]}}, "values": {"formation_energy_eV_per_atom": -0.606, "energy_above_hull_meV_per_atom": 71, "cohesive_energy_eV_per_atom": 5.53, "band_gap_eV": 0.0, "states_at_fermi_level_per_eV_per_atom": 0.38, "unenhanced_sommerfeld_coefficient_mJ_per_K2_per_mol_of_atoms": 0.9, "density_g_per_cm3": 13.7, "volume_Å3_per_atom": 15.46, "magnetic_order": "none", "formation_energy_with_spin_orbit_eV_per_atom": -0.594, "band_gap_with_spin_orbit_eV": 0.0, "states_at_fermi_level_with_spin_orbit_per_eV_per_atom": 0.4, "dimensions_of_bonding": 3, "is_polar": false, "nearest_neighbours_Å": {"Zn–Zn": 2.49, "Ir–Ir": 2.63, "Ir–Zn": 2.69, "Zr–Ir": 2.71}, "neighbours": {"Zr": "7 Ir at 2.71 to 2.83 Å and 5 Zn (1 at 2.84, 2 at 2.87 and 2 at 2.89 Å) [cuboctahedron]", "Ir1": "3 Ir (1 at 2.63 and 2 at 2.97 Å), 6 Zn at 2.69 to 2.82 Å and 3 Zr (2 at 2.79 and 1 at 2.83 Å) [cuboctahedron]", "Ir2": "4 Zn (1 at 2.69, 2 at 2.76 and 1 at 2.79 Å), 4 Zr (1 at 2.71, 1 at 2.76 and 2 at 2.77 Å) and 4 Ir (2 at 2.91 and 2 at 2.97 Å) [cuboctahedron]", "Zn1": "8 Ir (4 at 2.76, 2 at 2.79 and 2 at 2.82 Å) and 4 Zr at 2.89 Å [cuboctahedron]", "Zn2": "3 Zn (1 at 2.49 and 2 at 2.99 Å), 6 Ir (2 at 2.69, 2 at 2.74 and 2 at 2.75 Å) and 3 Zr (1 at 2.84 and 2 at 2.87 Å) [cuboctahedron]"}, "lowest_mixture_of_other_formulas": [{"formula": "ZrIr2Zn", "space_group": "Fm-3m", "share_of_atoms": 0.691, "formation_energy_eV_per_atom": -0.735, "structure_is_from": "the Materials Project"}, {"formula": "Ir4Zn9", "space_group": "I4/mmm", "share_of_atoms": 0.161, "formation_energy_eV_per_atom": -0.305, "structure_is_from": "our own calculations"}, {"formula": "ZrIrZn", "space_group": "Cmcm", "share_of_atoms": 0.148, "formation_energy_eV_per_atom": -0.81, "structure_is_from": "Alexandria"}], "energy_above_that_mixture_meV_per_atom": 71}, "notes_on_the_results": {"notes": ["No lower state came from starting with parallel or opposed spins."]}, "run_times": {"relaxation_and_ground_state": ["The learned potential PET-MAD, first guess at the structure, which DFT may not use (9 atoms): 12 s on 4 vCPUs (AMD EPYC).", "Our DFT code, r²SCAN single point, 4 runs (9 atoms): from 18 s to 21 s (both of those: 288 k-points, light settings) on 4 vCPUs (Intel Xeon), summing to 78 s.", "Our DFT code, r²SCAN single point, 9 runs: from 10 s (9 atoms, 288 k-points, spin-polarised, light settings) to 64 s (18 atoms, 144 k-points, spin-polarised, light settings) on 16 vCPUs (Intel Xeon), summing to 3.7 min.", "Our DFT code, r²SCAN relaxation (9 atoms, 300 k-points, 8 steps): 14 s on 16 vCPUs (Intel Xeon).", "Our DFT code, r²SCAN single point with band energies (9 atoms, 320 k-points, bands at 414 k-points): 21 s on 16 vCPUs (Intel Xeon).", "Our DFT code, r²SCAN single point with density of states (9 atoms, 144 k-points, 1,152-point k-mesh for the density of states): 14 s on 16 vCPUs (Intel Xeon).", "Our DFT code, r²SCAN+SOC single point with density of states (9 atoms, 144 k-points, 1,152-point k-mesh for the density of states): 52 s on 16 vCPUs (Intel Xeon).", "Together these used 92 vCPU-minutes."]}}